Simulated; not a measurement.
{"formula": "SrYPd2", "space_group": "P4/mmm", "property": "plasma frequency and Fermi velocity", "method": {"name": "r²SCAN", "program": "The DFT code and BoltzTraP2 26.3.1", "known_error": "In our tests on 28 metals, its plasma frequencies missed the measured ones by 13% in the median and were mostly too high, most of all in the magnets Fe and FeSn, at 1.7 and 2.6 times the measured."}, "notes": ["BoltzTraP2 interpolated the bands from 196 irreducible k-points. The sums over the Fermi surface are at 300 K, without spin–orbit coupling. The plasma frequency is Drude's, unscreened. All electrons are taken to have one mean free path λ, which isn't calculated. Correlations that make electrons heavier are left out."], "structure": {"cell": {"a": 3.582, "c": 7.335}, "sites": [["Sr", "1a", 0, 0, 0], ["Y", "1b", 0, 0, 0.5], ["Pd", "2h", 0.5, 0.5, 0.2914]], "relaxed_in": "r²SCAN", "starting_structure": "a calculated one from the Alexandria database"}, "values": {"plasma_frequency_eV": 4.96, "rms_fermi_velocity_1e5_m_per_s": 6.39, "resistivity_times_mean_free_path_1e-16_ohm_m2": 14.0, "lowest_plasma_frequency_eV": 4.81, "highest_plasma_frequency_eV": 5.03, "resistivity_times_mean_free_path_along_best_axis_1e-16_ohm_m2": 13.9, "resistivity_times_mean_free_path_along_worst_axis_1e-16_ohm_m2": 14.2}, "ground_state": {"method": "r²SCAN", "program": "dft", "energy_above_hull_meV_per_atom": 19, "magnetic_order": "none"}, "notes_on_the_results": {"notes": ["The plasma frequency is 5.03 eV in the ab plane and 4.81 along c, with a root mean square of 4.96. On their own k-mesh, these sums have 0.54 states per eV and atom at the Fermi level.", "The resistivity times λ is 13.9 × 10⁻¹⁶ Ω m² in the ab plane and 14.2 along c, with a harmonic mean of 14.0."]}, "run_times": {"this_property": ["r²SCAN single point with band energies, 3 runs (4 atoms, 486 k-points): from 10 s (bands at 90 k-points) to 22 s (bands at 320 k-points) on 4 vCPUs (AMD EPYC), summing to 49 s.", "BoltzTraP2, band interpolation and Boltzmann transport, 2 runs (4 atoms, 5 bands): 13 s (90 irreducible k-points) and 15 s (196 irreducible k-points) on 4 vCPUs (AMD EPYC).", "Together these used 5.1 vCPU-minutes."]}}